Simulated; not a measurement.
{"formula": "C26H20B2F8N8Pd", "space_group": "P-1", "property": "refractive index and optical absorption", "method": {"name": "r²SCAN+rVV10 by independent particles, moved to HSE06's gap, without excitons, local fields, phonons or spin–orbit coupling", "program": "dft", "known_error": "In our tests on three crystals of molecules or rare-gas atoms the refractive index was 6 to 9% too high, partly because their relaxed cells are denser than the measured ones."}, "notes": ["If this gap lies between the filled and the empty d levels of Pd, excitations within that shell can absorb light far below it.", "The onsets rest on HSE06's gap, which is too narrow in such crystals, and leave out excitons, which lower a real edge and so take back much of that error, or reverse it. In our two tests, that gap lay 0.3 and 0.4 eV above the measured edge of absorption.", "Coordinates of k are in the reciprocal axes of the conventional cell.", "The remaining notes are on the crystal's structure and ground state.", "In a crystal of molecules, the gap in r²SCAN+rVV10 was typically 35 to 45% narrower than by G₀W₀ in our tests."], "structure": {"cell": {"a": 7.621, "b": 9.403, "c": 9.839, "alpha": 88.3, "beta": 68.05, "gamma": 74.8}, "sites": [["Pd", "1a", 0, 0, 0], ["B", "2i", 0.322, 0.7385, 0.2109], ["C", "2i", 0.0295, 0.6836, 0.689], ["C", "2i", 0.0351, 0.8043, 0.7635], ["C", "2i", 0.0622, 0.4183, 0.2303], ["C", "2i", 0.1189, 0.9211, 0.6947], ["C", "2i", 0.132, 0.2744, 0.0102], ["C", "2i", 0.1466, 0.3953, 0.0783], ["C", "2i", 0.2035, 0.9582, 0.5537], ["C", "2i", 0.335, 0.1741, 0.458], ["C", "2i", 0.3415, 0.3131, 0.4972], ["C", "2i", 0.4125, 0.1184, 0.3121], ["C", "2i", 0.4254, 0.3979, 0.3864], ["C", "2i", 0.497, 0.2047, 0.203], ["C", "2i", 0.5029, 0.3445, 0.2396], ["N", "2i", 0.0412, 0.1772, 0.0874], ["N", "2i", 0.1168, 0.0286, 0.7854], ["N", "2i", 0.1939, 0.1281, 0.7113], ["N", "2i", 0.2472, 0.086, 0.5698], ["H", "2i", 0.0724, 0.5129, 0.2843], ["H", "2i", 0.0932, 0.673, 0.5699], ["H", "2i", 0.1945, 0.2542, 0.892], ["H", "2i", 0.2258, 0.4689, 0.0121], ["H", "2i", 0.2311, 0.9053, 0.4494], ["H", "2i", 0.2843, 0.3526, 0.6116], ["H", "2i", 0.408, 0.0103, 0.2815], ["H", "2i", 0.4289, 0.5076, 0.4136], ["H", "2i", 0.4361, 0.5874, 0.8461], ["H", "2i", 0.4434, 0.8371, 0.9113], ["F", "2i", 0.1616, 0.7384, 0.3436], ["F", "2i", 0.3224, 0.6466, 0.1028], ["F", "2i", 0.302, 0.8839, 0.1677], ["F", "2i", 0.4961, 0.6908, 0.2371]], "relaxed_in": "r²SCAN+rVV10", "starting_structure": "a measured one from the Crystallography Open Database"}, "values": {"refractive_index_at_long_wavelengths": 1.83, "electronic_permittivity": 3.35, "refractive_index_at_589_nm": 1.9, "refractive_index_at_589_nm_by_polarisation": {"at 31° from a": 1.51, "at 37° from c": 1.97, "at 41° from b": 2.16}, "birefringence_at_long_wavelengths": 0.552, "birefringence_at_589_nm": 0.65, "abbe_number": 15, "onset_of_direct_absorption_at_1_per_μm_eV": 3.7, "onset_above_band_gap_eV": 0.08, "onset_of_direct_absorption_at_10_per_μm_eV": 4.07, "direct_absorption_at_589_nm_per_μm": 0, "efficiency_of_an_ideal_solar_cell_0.5_μm_thick_by_direct_absorption_percent": 0.5}, "ground_state": {"method": "r²SCAN+rVV10", "program": "dft", "energy_above_hull_meV_per_atom": 237, "magnetic_order": "none"}, "notes_on_the_results": {"notes": ["Every transition is moved up by 0.78 eV, which makes the least direct gap 3.69 eV, as in HSE06. The band gap in HSE06 is 3.62 eV, and without phonons nothing is absorbed between the two.", "The transition across r²SCAN+rVV10's least direct gap, at the zone-boundary point k = (0, 0.5, 0), is weak: its Kane energy 2|p|²/m is 0.05 eV, as a mean over polarisations. The first transition at that point whose mean Kane energy is 1 eV or more lies 0.70 eV higher.", "Some polarisation reaches 1 per μm at 3.69 eV, and at 4.01 eV all of them do, a spread of 0.33 eV. The first polarisation lies at 9° from b and the last at 20° from a, 88° apart.", "Up to 11 eV, the mean ε₂, smoothed by 0.1 eV, has 5 peaks, of which the lowest in energy and the most prominent are 4.9 at 4.6 eV, 3.9 at 6.2 eV, 2.3 at 7.0 eV and 0.99 at 8.0 eV."]}, "run_times": {"this_property": ["HSE06 single point with band energies (65 atoms, 18 k-points, bands at 7 k-points): 91 s on 32 vCPUs (Intel Xeon).", "r²SCAN+rVV10 single point with independent-particle optics (65 atoms, 36 k-points, 281 bands, k·p interpolation between the k-points): 67 s on 16 vCPUs (Intel Xeon).", "r²SCAN+rVV10 single point with independent-particle optics (65 atoms, 36 k-points, 1 k-point for the optics, 95 empty bands): 86 s on 16 vCPUs (Intel Xeon).", "Together these used 89 vCPU-minutes."]}}